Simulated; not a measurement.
{"formula": "BaSn4Sb2", "space_group": "R-3m", "property": "Mössbauer parameters", "of": {"nucleus": "119Sn"}, "method": {"name": "r²SCAN+rVV10", "program": "dft", "known_error": "In our tests its isomer shifts missed 27 measured ones by 0.12 mm/s on average, and its splittings were typically a quarter off, and too large for tin(II)."}, "notes": ["The parameters are for atoms at rest. Velocities are for the γ ray of 23.87 keV. The splitting has the sign of eQVzz, for the excited level's tabulated quadrupole moment Q of −132 mb (Stone, IAEA, INDC(NDS)-0833, 2021). A site's number counts its element's sites in the structure's order.", "The isomer shift is against CaSnO₃ or SnO₂, from the density at the nucleus by a straight line that is fitted to the measured shifts of 27 sites. How well it ranks similar crystals hasn't been tested.", "Spin–orbit coupling is left out, which can move the gradients at and beside Sn and Sb. In our tests it moved some heavy elements' by next to nothing, and Bi's in Bi₂Se₃ by over half."], "structure": {"cell": {"a": 5.196, "c": 28.944}, "sites": [["Ba", "3a", 0, 0, 0], ["Sn", "6c", 0, 0, 0.1664], ["Sn", "6c", 0, 0, 0.4355], ["Sb", "6c", 0, 0, 0.2681]], "relaxed_in": "r²SCAN+rVV10", "starting_structure": "a calculated one from the Alexandria database"}, "values": {"sites": {"Sn1": {"isomer_shift_mm_per_s": 2.66, "quadrupole_splitting_mm_per_s": -0.49, "Vzz_1e21_V_per_m2": 5.89, "asymmetry": 0, "Vzz_axis": "along c (towards a neighbouring Sb)"}, "Sn2": {"isomer_shift_mm_per_s": 3.19, "quadrupole_splitting_mm_per_s": 0.08, "Vzz_1e21_V_per_m2": -1.02, "asymmetry": 0, "Vzz_axis": "along c"}}, "mean_isomer_shift_mm_per_s": 2.93}, "ground_state": {"method": "r²SCAN+rVV10", "program": "dft", "energy_above_hull_meV_per_atom": 158, "magnetic_order": "none"}, "notes_on_the_results": {"notes": ["At Sn2, a coarser mesh of k-points changes the quadrupole splitting by 0.02 mm/s.", "By Löwdin's projections, Sn1's valence shell holds 1.60 s and 2.38 p electrons, of which the p orbital along the axis of Vzz holds 0.74 electrons, and the two across it 0.82 each on average; Sn2's valence shell holds 1.79 s and 2.12 p electrons, of which the p orbital along the axis of Vzz holds 0.73 electrons, and the two across it 0.70 each on average. These counts move charge from anions to cations, so they compare only between sites with like neighbours, and to about 0.03 electron. In our tests an imbalance of under 0.2 electron followed the gradient poorly. In a few test crystals an s electron was worth about +3.6 mm/s of shift, and a p electron −0.4."]}, "run_times": {"this_property": ["r²SCAN+rVV10 single point with electric field gradients, 2 runs (7 atoms): 8 s (864 k-points) and 12 s (2,048 k-points) on 16 vCPUs (AMD EPYC).", "r²SCAN+rVV10 single point (7 atoms, 400 k-points): 46 s on 4 vCPUs (Intel Xeon).", "Together these used 8.4 vCPU-minutes."]}}